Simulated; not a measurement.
{"property": "core-level binding energies and their shifts (XPS)", "surface": "amorphous SiO₂ with 4.1 Si–CH₃ per nm²", "species": "Sn(NMe2)4 (tetrakis(dimethylamido)tin), adsorbed whole. No atom of it is within bonding distance of the surface, and it has no ordinary hydrogen bond.", "structure_from": "r²SCAN+rVV10 in our DFT code relaxed it, after a search with a learned potential. It's the lowest structure found in which the adsorbate stays whole, and its reactions, which may lead lower, weren't searched for. In that functional it lies at -0.78 eV from the clean slab and the free adsorbate.", "series": ["Core levels after adsorption of the compounds M(NMe2)4 on amorphous SiO₂ with 4.1 Si–CH₃ per nm², changing the central atom M", "Core levels after adsorption of Sn(NMe2)4 on the metals, nitrides and oxides that meet in selective deposition, changing the surface", "Core levels after adsorption of Sn(NMe2)4 on amorphous SiO₂, changing how the surface is ended"], "slab": "The slab was cut from a glass that the learned potential PET-MAD-S 1.6 quenched from the melt, and that r²SCAN+rVV10 relaxed to zero stress. Its lower part is held, and the cut bonds there are capped with H or OH. That potential chose which silanols to condense, and annealed the top, and r²SCAN+rVV10 then chose among several forms. CH₃ took the place of every silanol's OH, and one Si bears two. Here its cell has 54 O, 29 Si, 48 H, 14 C, Sn and 4 N in all, on 1.45 nm², which makes 0.69 of the added species per nm². This is one patch of 1.5 nm² of one glass, whose sites differ from each other and from other patches'. It has strained small rings, and hollows about 5 Å deep. Its CH₃ are crowded, so taking one off can also release strain.", "definition": "A binding energy is the energy that takes one electron out of that atom's core shell, with the other electrons relaxed and the nuclei held, as in the main line of an X-ray photoelectron spectrum (XPS). It counts from the clean face's vacuum level, with the substrate's own lines held where they are on the clean face, as spectra are aligned in practice. A measured spectrum counts from the sample's Fermi level, and so lies several eV lower, so it's the distances between the lines here, the substrate's included, that compare with one. A shift is this line less the other, so that a positive one is a higher binding energy. Its initial-state part is the change in the depth of the shell's Kohn–Sham level without a hole, and its final-state part is the rest, which is negative where the hole is better screened. Satellites, multiplets and vibrations are left out.", "method": "Plane-wave PAW DFT in VASP 6.6.1, in r²SCAN, HSE06 and PBEsol, all on that one structure, with a cutoff of 450 eV, real-space projectors, Gaussian smearing of 0.05 eV, the Γ point, and the Coulomb kernel cut off across the vacuum. The PAW files are O, Si_GW, H, C, Sn_d and N_GW. Each energy is the difference of two self-consistent total energies, with and without the hole (ΔSCF). The hole is spherical and has no spin, and the rest of the core is frozen. The runs have no spin. The electron leaves the slab. Our own classical correction turns the thin slab, with a hole in every cell, into a thick solid with one hole. It treats the hole as a charge in a layered dielectric (after Komsa and Pasquarello, Phys. Rev. Lett. 110, 095505, 2013), whose permittivity is the slab's own answer to a field in r²SCAN. With a hole the bands' fillings are held, with few or no empty bands, so VASP's warnings of too few bands and of their order are expected. The energy is minimised until a step gains under 3 meV, or for at most 16 steps (twice, if those still gain over 30), in PBEsol from the ground state's orbitals, and then in each other functional from the last one's. That aims at the state which grows out of the ground state, though where the hole pulls an empty level down, electrons can drift into it. Charges are Bader's, from critic2, and count the hole's own. They're only a rough guide to a shift, since a hole makes its atom's basin swell, and the border between two atoms of one element moves easily. So a species' gain of Bader electrons overstates what the hole draws from the slab, most of all where its atom is bonded to the surface. A bond here is a distance within about 0.4 Å of the sum of two covalent radii.", "scale": "The calculation gives only differences, so each functional is made to match one measured line of each element, which no shift depends on: Sn 3d5/2 at 484.9 eV from the Fermi level in white tin (as given by the X-Ray Data Booklet), with HSE06 made to match r²SCAN on SnMe4 gas instead; N 1s at 405.52 eV in NH3 gas (as given by Jana and Herbert, 2023); C 1s at 290.84 eV in CH4 gas (as given by Wang and Chong, 2025); O 1s at 539.9 eV in H2O gas (as given by Ozaki et al., 2016); Si 2p3/2 at 107.1 eV in SiH4 gas (our estimate from the 107.3 eV that Ozaki et al., 2016 give for Si 2p, which we take for the doublet's centre). ", "known_errors": "Our lab check was on OH, water and small molecules on oxides, half of them on TiO₂. r²SCAN missed 14 measured shifts between two lines of one element in one sample by 0.30 eV on average, or 11% of their mean size (HSE06 by 0.31 eV and PBEsol by 0.29 eV), and by 1.1 at most, and had the right sign in 14 of the 14 of 0.2 eV or more. It missed 4 distances between lines of unlike elements by 0.34 eV on average, or 0.16% (HSE06 by 0.26 eV and PBEsol by 0.53 eV), and by 0.5 at most. That met our own marks. It had no case like this one, with such a species on this sort of substrate, so these values' errors may be larger. The scale of Sn is set in a metallic crystal, and carries over to other materials less well. On such scales r²SCAN's binding energies of gases were off from measurements by -0.1 to +0.1 eV for Sn, -1.2 to -0.3 eV for Ti, -1.1 to -0.3 eV for Cr, +0.3 to +0.4 eV for Fe and +0.2 to +0.9 eV for Co (at most 0.3%), and no other element was tested. A distance between such a line and another element's has that error too, and shifts between like compounds should be surer. On the molecules by which we chose the PAW files, r²SCAN's shifts differed on average from those of all-electron PySCF, whose whole core relaxes, by 0.03 eV for Sn (1%; 5 molecules; 0.17 eV in the final-state part alone), 0.04 eV for N (1%; 8 molecules; 0.02 eV in the final-state part alone), 0.05 eV for C (1%; 10 molecules; 0.03 eV in the final-state part alone), 0.03 eV for O (2%; 8 molecules; 0.05 eV in the final-state part alone) and 0.18 eV for Si (7%; 6 molecules; 0.11 eV in the final-state part alone). In tests on a few insulators and semiconductors, a line moved by 0.03 eV on average and 0.16 at most with the holes twice as far apart, at the same coverage (21 holes, in PBEsol); by 0.03 eV on average and 0.10 at most with a thicker slab (9 holes, in PBEsol); by 0.01 eV on average and 0.08 at most with a finer k-mesh (15 holes, in PBEsol); by 0.03 eV on average and 0.13 at most with a cutoff of 600 eV and exact projectors (9 holes, in r²SCAN). Between our thin slabs of one compound, the distance of the substrate's own lines from each other varies by up to about 0.4 eV (0.7 in SrTiO₃). No shift of a surface species from a free molecule was checked against measurements, and such a one also has the error of the face's vacuum level. The lines are for this coverage, and include the field of the species in the other cells. In three PBEsol tests outside metals, a quarter of the coverage moved a line by 0.14 to 0.37 eV, or 14 to 27% of the species' change to the vacuum level. A line also depends on its structure: bonds 0.02 Å shorter moved one molecule's Hf 4f by 0.22 eV.", "substrate": {"about": "Its own lines are of a hole on one atom near the clean slab's middle, which is only 5 Å under its outermost atoms, moved by their initial-state shifts to the mean of that element's atoms there.", "binding_energy_eV": {"Si 2p3/2": {"r²SCAN": 108.09, "HSE06": 108.1, "PBEsol": 107.83}, "O 1s": {"r²SCAN": 537.34, "HSE06": 537.28, "PBEsol": 537.31}}, "standard_deviation_of_those_atoms'_levels_in_r²SCAN_eV": {"Si": 0.22, "O": 0.18}, "electronic_permittivity_in_the_slab's_middle_in_r²SCAN": 2.3, "change_of_the_vacuum_level_from_the_clean_face's_in_r²SCAN_eV": 0.05}, "lines": [{"line": "Sn 3d5/2", "atom": "Sn1", "which_is": "Sn in Sn(NMe2)4 (which has no bond to the surface), bonded to 4 N", "atoms_like_it_with_itself": 1, "bond_lengths_ang": {"N": [2.02, 2.03, 2.03, 2.03]}, "height_over_the_clean_face's_outermost_heavy_atom_ang": 1.8, "binding_energy_eV": {"r²SCAN": 490.9, "HSE06": 490.99, "PBEsol": 490.71}, "shifts": [{"from": "free Sn(NMe2)4's Sn bonded to 4 N", "eV": {"r²SCAN": -0.58, "HSE06": -0.59, "PBEsol": -0.62}, "initial-state_part_in_r²SCAN_eV": -0.03, "final-state_part_in_r²SCAN_eV": -0.55}], "in_r²SCAN": {"bader_charge_without_and_with_the_hole_e": [2.12, 2.33], "species'_gain_of_bader_electrons_with_the_hole": 0.06, "correction_for_the_hole's_images_already_included_eV": 2.57}}, {"line": "N 1s", "atom": "N2", "which_is": "N in Sn(NMe2)4 (which has no bond to the surface), bonded to 2 C and Sn", "atoms_like_it_with_itself": 4, "bond_lengths_ang": {"C": [1.45, 1.45], "Sn": [2.03]}, "height_over_the_clean_face's_outermost_heavy_atom_ang": 3.2, "binding_energy_eV": {"r²SCAN": 402.77, "HSE06": 402.83, "PBEsol": 402.91}, "shifts": [{"from": "free Sn(NMe2)4's N bonded to 2 C and Sn", "eV": {"r²SCAN": -0.6, "HSE06": -0.61, "PBEsol": -0.64}, "initial-state_part_in_r²SCAN_eV": -0.09, "final-state_part_in_r²SCAN_eV": -0.51}], "in_r²SCAN": {"bader_charge_without_and_with_the_hole_e": [-1.28, -1.19], "species'_gain_of_bader_electrons_with_the_hole": 0.05, "range_of_the_like_atoms'_initial-state_shifts_from_this_one_eV": [-0.05, 0.08], "correction_for_the_hole's_images_already_included_eV": 2.65}}, {"line": "C 1s", "atom": "C3", "which_is": "C in Sn(NMe2)4 (which has no bond to the surface), bonded to 3 H and N", "atoms_like_it_with_itself": 8, "bond_lengths_ang": {"H": [1.09, 1.1, 1.1], "N": [1.44]}, "height_over_the_clean_face's_outermost_heavy_atom_ang": 4.3, "binding_energy_eV": {"r²SCAN": 290.39, "HSE06": 290.42, "PBEsol": 290.34}, "shifts": [{"from": "free Sn(NMe2)4's C bonded to 3 H and N", "eV": {"r²SCAN": -0.57, "HSE06": -0.56, "PBEsol": -0.6}, "initial-state_part_in_r²SCAN_eV": -0.07, "final-state_part_in_r²SCAN_eV": -0.5}], "in_r²SCAN": {"bader_charge_without_and_with_the_hole_e": [0.42, -0.73], "species'_gain_of_bader_electrons_with_the_hole": 0.04, "range_of_the_like_atoms'_initial-state_shifts_from_this_one_eV": [-0.13, 0.08], "correction_for_the_hole's_images_already_included_eV": 2.75}}], "agreement_of_the_functionals": {"shifts_whose_sign_they_agree_on": 3, "shifts_whose_sign_they_disagree_on": 0, "their_mean_span": "0.04 eV, or 6% of the shifts' mean size"}, "clean_face's_top_atoms'_binding_energies_in_r²SCAN_eV": ["C bonded to 3 H and Si, 0.7 Å deep: 289.31"], "structure": {"about": "In Å, with z along the outward normal. The atoms with lines are numbered, and the rest of the species and the slab's nearest atoms follow.", "cell_ang": [[12.048, 0.0, 0.0], [-0.184, 12.041, 0.0], [0.0, 0.0, 26.0]], "atoms": ["Sn1 0.00 0.00 0.00", "N2 1.52 -0.05 1.34", "C3 -1.72 -0.43 2.48", "C 2.69 0.78 1.13", "C 1.84 -1.29 2.01", "H 3.47 0.28 0.53", "H 3.15 1.05 2.10", "H 2.42 1.71 0.63", "H 0.94 -1.89 2.14", "H 2.26 -1.09 3.00", "H 2.58 -1.90 1.46", "C -0.34 -0.85 -2.91", "N 0.29 -1.16 -1.64", "C 0.35 -2.60 -1.40", "H 0.27 -1.22 -3.74", "H -0.45 0.23 -3.03", "H -1.34 -1.30 -3.01", "H 0.90 -3.09 -2.22", "H 0.89 -2.81 -0.47", "H -0.64 -3.07 -1.33", "C -1.05 2.78 0.27", "N -0.37 1.89 -0.66", "C 0.59 2.58 -1.49", "H -1.60 3.55 -0.30", "H -1.78 2.22 0.86", "H -0.36 3.29 0.95", "H 0.09 3.38 -2.05", "H 1.03 1.90 -2.22", "H 1.41 3.05 -0.93", "N -1.50 -0.78 1.10", "C -2.61 -1.44 0.47", "H -0.83 0.05 2.90", "H -1.92 -1.33 3.09", "H -2.58 0.25 2.62", "H -3.54 -0.84 0.50", "H -2.84 -2.40 0.97", "H -2.39 -1.66 -0.57", "H 3.05 0.93 -2.81", "H -4.19 -2.60 -1.81", "H -2.44 1.32 -1.72", "O 2.73 8.30 -3.38", "H 2.61 10.76 -1.79", "H 4.07 1.59 -1.53", "H 3.38 2.66 -2.75", "H -3.42 0.01 -2.38", "O -1.05 5.19 -3.44", "H -4.08 1.07 -1.13", "H -2.95 -3.66 -2.51", "H 4.32 11.18 -1.65", "C 3.82 1.67 -2.59", "O -1.65 0.20 -5.62", "H 3.74 9.64 -1.02", "O -1.35 2.80 -4.49", "O 1.26 6.25 -3.35", "C -4.02 -3.57 -2.28", "Si -2.14 4.15 -3.97", "O -1.33 -2.45 -6.08", "O -3.24 3.65 -2.91", "C 3.63 10.37 -1.83", "C -3.45 1.04 -2.02", "Si -2.13 1.76 -5.48"]}, "run_times": ["the ground state of a slab in VASP, in PBEsol and then r²SCAN and then HSE06, with its answer to a field (150 atoms): 1,136 s on 16 vCPUs (AMD EPYC).", "a core hole of a slab in VASP, in PBEsol and then r²SCAN and then HSE06, 3 runs (150 atoms): 588 to 877 s each on 16 vCPUs (AMD EPYC, Intel Xeon)."]}